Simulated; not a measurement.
{"formula": "GaSe", "space_group": "P6_3mc", "property": "point defect", "of": {"defect": "As on Se's site", "site": ["Se", "2b", "1/3", "2/3", 0.6116]}, "method": {"name": "r²SCAN+rVV10 supercell at one k-point, searched from several starting structures in PBEsol, corrected for its size, and set against HSE06's band edges", "program": "VASP 6.6.1, with our DFT code for the band edges and the permittivity, and pydefect 0.10.1 for the correction", "known_error": "Twenty-four acceptors' levels were 0.26 eV from measured ones on average, and mostly too deep; formation energies were 0.5 eV off for Schottky and Frenkel pairs, nearly all in halides, and a like calculation of neutral oxygen vacancies was 0.8 eV off."}, "notes": ["Only the nearest neighbours are listed, so longer bonds may be left out.", "The remaining notes are on the crystal's structure and ground state.", "The gap in r²SCAN+rVV10 is typically 20 to 30% too narrow, by our tests."], "caution": "Some of these results are doubtful; see the notes after them.", "structure": {"cell": {"a": 3.755, "c": 32.175}, "sites": [["Ga", "2a", 0, 0, 0], ["Ga", "2a", 0, 0, 0.0756], ["Ga", "2b", "1/3", "2/3", 0.2496], ["Ga", "2b", "1/3", "2/3", 0.3252], ["Se", "2a", 0, 0, 0.2137], ["Se", "2a", 0, 0, 0.3612], ["Se", "2b", "1/3", "2/3", 0.464], ["Se", "2b", "1/3", "2/3", 0.6116]], "relaxed_in": "r²SCAN+rVV10", "starting_structure": "a measured one from the Crystallography Open Database"}, "values": {"host_band_gap_eV": 1.86, "stable_charges": [0, -1], "transition_levels": [{"charges": "0/-1", "above_valence_band_eV": 0.08, "below_conduction_band_eV": 1.78}], "formation_energy_with_fermi_level_at_valence_band_top_eV": {"0": 1.32, "-1": 1.4}, "formation_energy_with_fermi_level_in_mid_gap_eV": 0.47, "growth_for_these_energies": {"favours_the_defect": "most", "chemical_potentials_from_elements_at_0_K_eV": {"As": -0.29, "Se": -0.77}, "in_equilibrium_with": ["solid GaAs from the Materials Project"]}, "unpaired_electrons": {"0": 1, "-1": 0}}, "ground_state": {"method": "r²SCAN+rVV10", "program": "our DFT code", "energy_above_hull_meV_per_atom": 0, "magnetic_order": "none"}, "notes_on_the_results": {"notes": ["Charges from +1 to −1 were calculated, in a supercell of 144 atoms whose images lie 11.3 Å apart. There, at one mean-value k-point, away from Γ, VASP relaxed ten defect structures with PBEsol, and then, with r²SCAN+rVV10, the best at each charge that the defect held. A relaxation stops, often at its first step in the second functional, once it is predicted to gain under 4 meV more in the first or 8 meV in the second, and that gain is counted. One that runs out of steps may have up to 50 meV left. The size correction (after Kumagai and Oba) uses a static permittivity taken as 6.0 to 10.3 by axis. In our DFT code's perturbation theory with r²SCAN a polar vibration is too near zero in frequency to fix the permittivity, and that vibration is taken as real and very soft. Of three sites it is on the one that is lowest at a charge of −1, by 0.02 and 0.02 eV in PBEsol. Its other charges were started only there, and on another site its levels may differ. Of the four sites that Se has, only three were calculated.", "Aligned by the mean electrostatic potential, HSE06's valence-band top lies 0.19 eV below r²SCAN+rVV10's, and its conduction-band bottom 0.26 eV above r²SCAN+rVV10's, whose gap is 1.42 eV with the supercell's settings. Unless it is said below, a deep level stays put while those edges move, so its depth changes by that edge's shift.", "At a charge of 0 the hole has a wide orbital made of the band's own states, so that hole's energy is counted from the valence-band top, and moves with it from r²SCAN to HSE06.", "At a charge of −1, it has 3 Ga at 2.41 Å, where Se had 3 Ga at 2.46 Å. At a charge of 0, with one unpaired electron, it has 3 Ga at 2.40 Å, where Se had 3 Ga at 2.46 Å.", "These further numbers aren't settled. A state at a charge of +1 isn't counted, since a carrier is too loosely held for this method to be trusted on its energy. If it is counted, then by r²SCAN+rVV10's own states, at +1, 0 and −1, (+1/0) lies 0.01 eV above the valence-band top. A carrier in a wide orbital is counted from its band edge there, and moves with it from r²SCAN to HSE06. The energy of so spread a hole depends on the cell. At its one k-point, the perfect crystal's highest filled level lies 0.23 eV below the valence-band top.", "With the Fermi level less than 0.46 eV below the conduction-band bottom its energy is below zero, so it would form until it had pushed the Fermi level back."]}, "run_times": {"this_property": ["Our DFT code, r²SCAN single point, 2 runs (16 atoms): 11 s (36 k-points) and 18 s (200 k-points) on 4 vCPUs (AMD EPYC).", "Our DFT code, r²SCAN single point with band energies, 2 runs (16 atoms, 36 k-points): 21 s (bands at 42 k-points) and 29 s (bands at 3 k-points) on 4 vCPUs.", "Our DFT code, HSE06 single point with band energies (16 atoms, 49 k-points, bands at 3 k-points): 3.7 min on 16 vCPUs (Intel Xeon).", "Our DFT code, r²SCAN single point with band energies (16 atoms, 64 k-points, bands at 4 k-points): 18 s on 4 vCPUs (Intel Xeon 6975P-C).", "Our DFT code, r²SCAN DFPT Γ-point phonons, permittivity and Born charges with their ground state (16 atoms, 64 k-points, 288-point k-mesh for the density and further k-points of its own for the field's response): 3.0 min on 16 vCPUs (AMD EPYC).", "pydefect, finite-size charge corrections, 10 runs: 3 to 5 s each on 4 vCPUs (AMD EPYC), summing to 40 s.", "Its runs, timed or not, include those on the perfect crystal, and any on an element, but not those behind its hull of competing phases."]}}